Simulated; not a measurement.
{"formula": "AgS2O7", "space_group": "P-1", "property": "infrared spectrum", "method": {"name": "r²SCAN, from the harmonic vibrations at Γ and the Born charges, with those charges from Berry phases, and with the electronic permittivity in HSE06", "program": "dft", "known_error": "In our tests of r²SCAN on 200 measured infrared and Raman lines of 41 crystals, half of the frequencies were within 1.6% and nine in ten within 7%, soft ones worst, but no intensity was compared with a measurement; none of those tests was on a magnet."}, "notes": ["In our tests HSE06's electronic permittivity was 5% below the measured one in MnO, and 7 to 25% below PBEsol+U's in four oxides.", "By symmetry, the optical modes are 27Ag, seen in Raman spectra alone; and 30Au, seen in infrared spectra alone.", "Only a few kinds of bond are examined in naming a mode's motion, so it may also stretch others.", "The lines are at their harmonic, transverse frequencies. Stability away from Γ wasn't calculated. Intensities are areas, averaged over directions and for a mole of the formula as it's written. A relative one has the largest as 100, and is null where symmetry forbids the line. Only the main shares of the kinetic energy are given.", "The remaining notes are on the crystal's structure and ground state.", "r²SCAN can choose the wrong magnetic order, or give one to a crystal that really has none."], "caution": "The crystal's structure or ground state is in some doubt; see the notes after the results.", "structure": {"cell": {"a": 5.218, "b": 6.884, "c": 8.715, "alpha": 90.74, "beta": 94.06, "gamma": 102.46}, "sites": [["Ag", "1a", 0, 0, 0], ["Ag", "1h", 0.5, 0.5, 0.5], ["S", "2i", 0.0433, 0.6344, 0.2548], ["S", "2i", 0.3224, 0.7462, 0.7933], ["O", "2i", 0.086, 0.2981, 0.6223], ["O", "2i", 0.1303, 0.8726, 0.8017], ["O", "2i", 0.1375, 0.779, 0.1398], ["O", "2i", 0.1796, 0.5267, 0.8507], ["O", "2i", 0.2483, 0.5256, 0.2978], ["O", "2i", 0.3626, 0.7233, 0.6301], ["O", "2i", 0.451, 0.2048, 0.1009]], "relaxed_in": "r²SCAN", "starting_structure": "a guess, made by putting other elements into another crystal's structure, and relaxing or resizing it with learned potentials"}, "values": {"infrared_active_lines": 30, "strongest_line_cm-1": 1102, "its_intensity_km_per_mol": 3532, "total_intensity_km_per_mol": 9788, "highest_polar_longitudinal_frequency_cm-1": 1350, "lines": [{"frequency_cm-1": 55, "symmetry": "Ag", "relative_intensity": null, "raman_active": true, "kinetic_energy": "O 67%, S 33%", "motion": "shifts S₂O₇ groups"}, {"frequency_cm-1": 68, "symmetry": "Au", "relative_intensity": 0, "raman_active": false, "kinetic_energy": "Ag 78%, O 18%"}, {"frequency_cm-1": 70, "symmetry": "Ag", "relative_intensity": null, "raman_active": true, "kinetic_energy": "O 70%, S 30%", "motion": "shifts S₂O₇ groups"}, {"frequency_cm-1": 78, "symmetry": "Ag", "relative_intensity": null, "raman_active": true, "kinetic_energy": "O 84%, S 16%"}, {"frequency_cm-1": 85, "symmetry": "Au", "relative_intensity": 0, "raman_active": false, "kinetic_energy": "O 52%, Ag 39%"}, {"frequency_cm-1": 90, "symmetry": "Ag", "relative_intensity": null, "raman_active": true, "kinetic_energy": "O 84%, S 16%", "motion": "turns S₂O₇ groups"}, {"frequency_cm-1": 93, "symmetry": "Au", "relative_intensity": 0, "raman_active": false, "kinetic_energy": "O 63%, Ag 20%, S 17%", "motion": "turns S₂O₇ groups"}, {"frequency_cm-1": 110, "symmetry": "Au", "relative_intensity": 0, "raman_active": false, "kinetic_energy": "O 72%, Ag 21%"}, {"frequency_cm-1": 111, "symmetry": "Ag", "relative_intensity": null, "raman_active": true, "kinetic_energy": "O 74%, S 26%", "motion": "shifts S₂O₇ groups"}, {"frequency_cm-1": 112, "symmetry": "Au", "relative_intensity": 0, "raman_active": false, "kinetic_energy": "O 51%, Ag 37%"}, {"frequency_cm-1": 116, "symmetry": "Au", "relative_intensity": 2, "raman_active": false, "kinetic_energy": "O 50%, Ag 41%"}, {"frequency_cm-1": 132, "symmetry": "Au", "relative_intensity": 1, "raman_active": false, "kinetic_energy": "O 58%, Ag 38%"}, {"frequency_cm-1": 146, "symmetry": "Ag", "relative_intensity": null, "raman_active": true, "kinetic_energy": "O 92%", "motion": "bends S₂O₇ groups"}, {"frequency_cm-1": 152, "symmetry": "Ag", "relative_intensity": null, "raman_active": true, "kinetic_energy": "O 89%", "motion": "bends S₂O₇ groups"}, {"frequency_cm-1": 156, "symmetry": "Au", "relative_intensity": 0, "raman_active": false, "kinetic_energy": "O 50%, Ag 44%"}, {"frequency_cm-1": 173, "symmetry": "Au", "relative_intensity": 0, "raman_active": false, "kinetic_energy": "Ag 48%, O 48%"}, {"frequency_cm-1": 181, "symmetry": "Ag", "relative_intensity": null, "raman_active": true, "kinetic_energy": "O 87%"}, {"frequency_cm-1": 198, "symmetry": "Au", "relative_intensity": 1, "raman_active": false, "kinetic_energy": "Ag 48%, O 44%"}, {"frequency_cm-1": 241, "symmetry": "Au", "relative_intensity": 2, "raman_active": false, "kinetic_energy": "O 62%, Ag 30%"}, {"frequency_cm-1": 260, "symmetry": "Ag", "relative_intensity": null, "raman_active": true, "kinetic_energy": "O 91%", "motion": "stretches Ag–O"}, {"frequency_cm-1": 307, "symmetry": "Ag", "relative_intensity": null, "raman_active": true, "kinetic_energy": "O 91%", "motion": "bends S₂O₇ groups"}, {"frequency_cm-1": 311, "symmetry": "Au", "relative_intensity": 1, "raman_active": false, "kinetic_energy": "O 82%", "motion": "bends S₂O₇ groups"}, {"frequency_cm-1": 325, "symmetry": "Ag", "relative_intensity": null, "raman_active": true, "kinetic_energy": "O 85%", "motion": "bends S₂O₇ groups"}, {"frequency_cm-1": 325, "symmetry": "Au", "relative_intensity": 0, "raman_active": false, "kinetic_energy": "O 88%", "motion": "bends S₂O₇ groups"}, {"frequency_cm-1": 340, "symmetry": "Ag", "relative_intensity": null, "raman_active": true, "kinetic_energy": "O 86%", "motion": "bends S₂O₇ groups"}, {"frequency_cm-1": 343, "symmetry": "Au", "relative_intensity": 4, "raman_active": false, "kinetic_energy": "O 72%, Ag 17%", "motion": "stretches Ag–O"}, {"frequency_cm-1": 361, "symmetry": "Au", "relative_intensity": 2, "raman_active": false, "kinetic_energy": "O 76%, S 16%", "motion": "bends S₂O₇ groups"}, {"frequency_cm-1": 431, "symmetry": "Ag", "relative_intensity": null, "raman_active": true, "kinetic_energy": "O 98%", "motion": "bends S₂O₇ groups"}, {"frequency_cm-1": 435, "symmetry": "Au", "relative_intensity": 0, "raman_active": false, "kinetic_energy": "O 96%", "motion": "bends S₂O₇ groups"}, {"frequency_cm-1": 497, "symmetry": "Ag", "relative_intensity": null, "raman_active": true, "kinetic_energy": "O 75%, S 25%", "motion": "bends S₂O₇ groups"}, {"frequency_cm-1": 499, "symmetry": "Au", "relative_intensity": 5, "raman_active": false, "kinetic_energy": "O 80%, S 20%", "motion": "bends S₂O₇ groups"}, {"frequency_cm-1": 503, "symmetry": "Ag", "relative_intensity": null, "raman_active": true, "kinetic_energy": "O 59%, S 41%", "motion": "bends S₂O₇ groups"}, {"frequency_cm-1": 509, "symmetry": "Au", "relative_intensity": 19, "raman_active": false, "kinetic_energy": "O 55%, S 43%", "motion": "bends S₂O₇ groups"}, {"frequency_cm-1": 535, "symmetry": "Ag", "relative_intensity": null, "raman_active": true, "kinetic_energy": "O 75%, S 25%", "motion": "bends S₂O₇ groups"}, {"frequency_cm-1": 542, "symmetry": "Au", "relative_intensity": 0, "raman_active": false, "kinetic_energy": "O 75%, S 24%", "motion": "bends S₂O₇ groups"}, {"frequency_cm-1": 547, "symmetry": "Ag", "relative_intensity": null, "raman_active": true, "kinetic_energy": "O 85%, S 15%", "motion": "bends S₂O₇ groups"}, {"frequency_cm-1": 560, "symmetry": "Au", "relative_intensity": 2, "raman_active": false, "kinetic_energy": "O 83%", "motion": "bends S₂O₇ groups"}, {"frequency_cm-1": 582, "symmetry": "Ag", "relative_intensity": null, "raman_active": true, "kinetic_energy": "O 80%, S 20%", "motion": "bends S₂O₇ groups"}, {"frequency_cm-1": 587, "symmetry": "Au", "relative_intensity": 2, "raman_active": false, "kinetic_energy": "O 79%, S 20%", "motion": "bends S₂O₇ groups"}, {"frequency_cm-1": 624, "symmetry": "Ag", "relative_intensity": null, "raman_active": true, "kinetic_energy": "O 70%, S 30%", "motion": "bends S₂O₇ groups"}, {"frequency_cm-1": 624, "symmetry": "Au", "relative_intensity": 0, "raman_active": false, "kinetic_energy": "O 69%, S 30%", "motion": "bends S₂O₇ groups"}, {"frequency_cm-1": 715, "symmetry": "Au", "relative_intensity": 8, "raman_active": false, "kinetic_energy": "O 68%, S 32%", "motion": "stretches S–O"}, {"frequency_cm-1": 715, "symmetry": "Ag", "relative_intensity": null, "raman_active": true, "kinetic_energy": "O 92%", "motion": "stretches S–O antisymmetrically"}, {"frequency_cm-1": 729, "symmetry": "Au", "relative_intensity": 13, "raman_active": false, "kinetic_energy": "O 81%, S 19%", "motion": "stretches S–O"}, {"frequency_cm-1": 734, "symmetry": "Ag", "relative_intensity": null, "raman_active": true, "kinetic_energy": "O 61%, S 39%", "motion": "stretches S–O symmetrically"}, {"frequency_cm-1": 1021, "symmetry": "Ag", "relative_intensity": null, "raman_active": true, "kinetic_energy": "O 95%", "motion": "stretches S–O symmetrically"}, {"frequency_cm-1": 1028, "symmetry": "Au", "relative_intensity": 3, "raman_active": false, "kinetic_energy": "O 95%", "motion": "stretches S–O symmetrically"}, {"frequency_cm-1": 1082, "symmetry": "Au", "relative_intensity": 6, "raman_active": false, "kinetic_energy": "O 83%, S 16%", "motion": "stretches S–O symmetrically"}, {"frequency_cm-1": 1090, "symmetry": "Ag", "relative_intensity": null, "raman_active": true, "kinetic_energy": "O 82%, S 18%", "motion": "stretches S–O symmetrically"}, {"frequency_cm-1": 1100, "symmetry": "Ag", "relative_intensity": null, "raman_active": true, "kinetic_energy": "O 57%, S 43%", "motion": "stretches S–O antisymmetrically"}, {"frequency_cm-1": 1102, "symmetry": "Au", "relative_intensity": 100, "raman_active": false, "kinetic_energy": "O 56%, S 44%", "motion": "stretches S–O antisymmetrically"}, {"frequency_cm-1": 1145, "symmetry": "Au", "relative_intensity": 65, "raman_active": false, "kinetic_energy": "O 57%, S 43%", "motion": "stretches S–O antisymmetrically"}, {"frequency_cm-1": 1148, "symmetry": "Ag", "relative_intensity": null, "raman_active": true, "kinetic_energy": "O 56%, S 44%", "motion": "stretches S–O antisymmetrically"}, {"frequency_cm-1": 1299, "symmetry": "Au", "relative_intensity": 16, "raman_active": false, "kinetic_energy": "O 57%, S 43%", "motion": "stretches S–O antisymmetrically"}, {"frequency_cm-1": 1305, "symmetry": "Ag", "relative_intensity": null, "raman_active": true, "kinetic_energy": "O 57%, S 43%", "motion": "stretches S–O antisymmetrically"}, {"frequency_cm-1": 1315, "symmetry": "Au", "relative_intensity": 16, "raman_active": false, "kinetic_energy": "O 58%, S 42%", "motion": "stretches S–O antisymmetrically"}, {"frequency_cm-1": 1335, "symmetry": "Ag", "relative_intensity": null, "raman_active": true, "kinetic_energy": "O 56%, S 44%", "motion": "stretches S–O antisymmetrically"}]}, "ground_state": {"method": "r²SCAN", "program": "dft", "energy_above_hull_meV_per_atom": 0, "magnetic_order": "ferrimagnetic"}, "notes_on_the_results": {"notes": ["The Born charges, as means over directions and each element's atoms, are 2.76 for Ag, 4.26 for S and −1.61 for O. A line's dipole needn't follow from the mean Born charges, since their principal values run from 1.20 to 3.98 for Ag, from 2.66 to 6.68 for S and from −4.43 to −0.42 for O.", "The remaining notes are on the crystal's structure and ground state.", "Its opposed Ag moments are equal, as in an antiferromagnet, and it counts as ferrimagnetic only because no symmetry relates their sites.", "Without a U, the gap in r²SCAN of a compound with moments on an open d shell can be several times too narrow."]}, "run_times": {"this_property": ["r²SCAN finite-difference Γ-point phonons with their ground state (20 atoms, 140 k-points, spin-polarised): 17 min on 16 vCPUs (AMD EPYC).", "r²SCAN single point with Berry-phase polarisation, 61 runs (20 atoms, 210 k-points, spin-polarised): 29 to 70 s each on 16 vCPUs (AMD EPYC), summing to 54 min.", "HSE06 single point (20 atoms, 32 k-points, spin-polarised): 44 s on 16 vCPUs (AMD EPYC).", "HSE06 DFPT permittivity and Born charges with their ground state (20 atoms, 32 k-points, further k-points of its own for the field's response, spin-polarised): 14 min on 32 vCPUs (AMD EPYC).", "Together these used 27 vCPU-hours."]}}